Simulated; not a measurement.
{"formula": "LaGaO3", "space_group": "Pnma", "property": "point defect", "of": {"defect": "Cl on O's site", "site": ["O", "4c", -0.0086, 0.25, 0.9307]}, "method": {"name": "HSE06 supercell at one k-point, with the atoms held where r²SCAN left them after a search in PBEsol, and corrected for its size", "program": "VASP 6.6.1, with our DFT code for the band gap and the permittivities, and pydefect 0.10.1 for the correction", "known_error": "Twenty donors' levels were 0.13 eV from measured ones on average, but the eight deeper than 0.1 eV were 0.3 off and the worst 1.2."}, "notes": ["Charges from +1 to −1 were calculated, in a supercell of 80 atoms whose images lie 11.0 Å apart. There, at one mean-value k-point, away from Γ, VASP relaxed nine defect structures with PBEsol, and then, with r²SCAN, the best at each charge that the defect held. A relaxation stops, often at its first step in the second functional, once it is predicted to gain under 4 meV more in the first or 8 meV in the second, and that gain is counted. One that runs out of steps may have up to 50 meV left. The size correction (after Kumagai and Oba) uses a static permittivity of 25 to 31 by axis. Of two sites it is on the one that is lowest at a charge of +1, by 0.11 eV in PBEsol. Its other charges were started only there, and on another site its levels may differ.", "Only the nearest neighbours are listed, so longer bonds may be left out.", "The remaining notes are on the crystal's structure and ground state.", "The gap in r²SCAN is typically 20 to 30% too narrow, by our tests."], "caution": "Some of these results are doubtful; see the notes after them.", "values": {"host_band_gap_eV": 5.42, "stable_charges": null, "transition_levels": [{"charges": "+1/0", "above_valence_band_eV": null, "below_conduction_band_eV": null}]}, "structure": {"cell": {"a": 5.501, "b": 7.782, "c": 5.523}, "sites": [["La", "4c", 0.0203, 0.25, 0.4947], ["Ga", "4a", 0, 0, 0], ["O", "4c", -0.0086, 0.25, 0.9307], ["O", "8d", 0.2262, 0.5371, 0.7267]], "relaxed_in": "r²SCAN", "starting_structure": "a measured one from the Crystallography Open Database"}, "ground_state": {"method": "r²SCAN", "program": "our DFT code", "energy_above_hull_meV_per_atom": 0, "magnetic_order": "none"}, "notes_on_the_results": {"notes": ["VASP then ran HSE06 on two of the defect's structures and on the perfect cell, with the atoms held. Those are the states that were stable in r²SCAN or might become so, and the hybrid hasn't tested any other charge. The valence-band top is the perfect cell's highest level, moved by r²SCAN's step from its k-point to the true top, and the gap of 5.4 eV is HSE06's by our DFT code.", "The study in r²SCAN has these doubts. At a charge of 0 the electron settles on La, whose empty 4f levels r²SCAN puts too low, so that charge's energy and levels aren't settled. The hybrid ran only on its structures, so a level beside a charge of 0 isn't settled here either.", "As the Fermi level rises through the gap, the defect's charge seems to go from +1 to 0. (+1/0) is shallow: no deeper state of its electron was found, and a hydrogen-like model with a calculated band mass of 0.47 free-electron masses binds it by under 0.01 eV. No negative state was found to be stable in the gap (but no starting structure put a second electron into the first one's distortion).", "Counting from the valence-band top, the study from r²SCAN's energies, in the same gap, has (+1/0) at 5.35 eV. That study's energy at a charge of 0 isn't plain r²SCAN's, whose self-interaction tends to spread a carrier. The trapped electron's energy is taken from its orbital, as calculated in the same structure without that carrier. Not all of that study's levels are settled.", "At a charge of +1, it has 2 Ga at 2.29 Å and 4 La at 2.70 to 3.20 Å, where O had 2 Ga at 1.98 Å and 4 La at 2.41 to 3.12 Å.", "At a charge of −1 the extra electrons spread widely from each of the search's usual starting structures that settled in PBEsol, whose conduction band lies too low. So four distorted starting structures were relaxed again at a k-point where that band lies 0.60 eV higher. None gave a settled structure with those electrons localised in the gap. A DX centre isn't ruled out.", "HSE06 often makes so wide a gap too narrow, by a few tenths of an eV or, in the widest, by over 2 eV, so levels may lie further from one edge or both than is given, and one just inside the true gap may be missed."]}, "run_times": {"this_property": ["Our DFT code, r²SCAN single point (20 atoms, 36 k-points): 8 s on 4 vCPUs (AMD EPYC).", "Our DFT code, HSE06 single point with band energies (20 atoms, 24 k-points, bands at 4 k-points): 86 s on 16 vCPUs (AMD EPYC).", "Our DFT code, r²SCAN single point with band energies (20 atoms, 72 k-points, bands at 4 k-points): 15 s on 4 vCPUs (AMD EPYC).", "Our DFT code, r²SCAN DFPT Γ-point phonons, permittivity and Born charges with their ground state (20 atoms, 36 k-points, further k-points of its own for the field's response): 46 s on 16 vCPUs (AMD EPYC).", "pydefect, finite-size charge corrections, 13 runs: 2 to 3 s each on 4 vCPUs, summing to 28 s.", "Its runs, timed or not, include those on the perfect crystal, and the semilocal search for the defect's structures."]}}